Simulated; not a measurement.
{"formula": "CrPSe2S2", "space_group": "C2/m", "property": "band gap", "method": {"name": "HSE06, without phonons or spin–orbit coupling", "program": "dft", "known_error": "In our tests on 44 magnetic insulators of 3d metals, HSE06 missed the measured gap, mostly an edge of absorption, by 0.7 eV on average, and was usually too wide."}, "notes": ["Whether the gap is direct is judged in the zone of the magnetic cell, which is twice as large as the crystal's primitive cell and folds its bands.", "HSE06 can open a false gap in a magnetic chalcogenide, pnictide or intermetallic compound of V, Cr, Fe, Co or Ni that is really a metal, or make a real gap far too wide: in one of our tests three times the measured one.", "The remaining notes are on the crystal's structure and ground state.", "r²SCAN+rVV10 can choose the wrong magnetic order, or give one to a crystal that really has none."], "caution": "The crystal's structure or ground state is in some doubt; see the notes after the results.", "values": {"band_gap_eV": 1.46, "gap_type": "direct", "least_direct_gap_eV": 1.46}, "structure": {"cell": {"a": 11.099, "b": 7.341, "c": 6.447, "beta": 91.85}, "sites": [["Cr", "4g", 0, 0.2468, 0], ["P", "4i", 0.2056, 0, 0.8374], ["Se", "8j", 0.1331, 0.2459, 0.6927], ["S", "4i", 0.1278, 0, 0.1295], ["S", "4i", 0.394, 0, 0.8208]], "relaxed_in": "r²SCAN+rVV10", "starting_structure": "a calculated one, made by putting other elements into a structure from the Materials Project or the Crystallography Open Database and relaxing it with the learned potential PET-OMat"}, "ground_state": {"method": "r²SCAN+rVV10", "program": "dft", "energy_above_hull_meV_per_atom": 22, "band_gap_eV": 0.79, "magnetic_order": "antiferromagnetic"}, "notes_on_the_results": {"notes": ["The remaining notes are on the crystal's structure and ground state.", "The crystal lies 22 meV per atom above another structure of this formula, one from OQMD in space group C2/m too but with its atoms arranged differently."]}, "run_times": {"this_property": ["HSE06 single point with band energies (24 atoms, 18 k-points, bands at 4 k-points, spin-polarised): 66 s on 16 vCPUs (AMD EPYC)."]}}